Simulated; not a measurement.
{"formula": "Sr6CoRu2O12", "space_group": "C2/m", "property": "relaxed structure and formation energy", "method": {"name": "r²SCAN+U (U = 2.3 eV on Co)", "program": "dft", "known_error": "On oxides and halides with a U in our tests, it missed measured formation enthalpies by 0.03 eV per atom and volumes by 1% on average. Its competing phases and elements may have used any of our builds. Put on one zero, their energies agreed within 0.13 meV per atom in nine of ten, but about one magnetic run in fifty ended in another state."}, "notes": ["A learned potential took the relaxation's first steps, and DFT finished it. No distortion of lower symmetry was looked for, except any that an order of spins or orbitals brings, so the crystal may be unstable against one.", "The hull is built from a list of measured and predicted phases of these elements, in the same method. Most of those were relaxed by a learned potential and then loosely by DFT, which in a few left the potential's cell as it was.", "The energies of the metals with a U, and of O₂, F₂ and Cl₂, each have a shift that is fitted to measured formation enthalpies.", "A label such as Sr1 counts that element's sites, in the structure's order.", "The formation energy is relative to fcc Sr (ferromagnetic in r²SCAN, unlike the real metal; the moments lower that metal by about 8 meV per Sr atom), Co's fitted energy, hcp Ru and O₂'s fitted energy.", "Our list of phases has no other structure of this formula, so none was compared.", "The calculation leaves out spin–orbit coupling, which is strong on Ru, and can change or remove the moments, and with them the order and any gap.", "r²SCAN+U can choose the wrong magnetic order, or give one to a crystal that really has none."], "caution": "Some of these results are doubtful; see the notes after them.", "structure": {"cell": {"a": 16.597, "b": 5.543, "c": 6.872, "beta": 113.74}, "sites": [["Sr", "4i", 0.1128, 0, 0.7102], ["Sr", "4i", 0.208, 0, 0.2898], ["Sr", "4i", 0.4515, 0, 0.7124], ["Co", "2a", 0, 0, 0], ["Ru", "4i", 0.3337, 0, 0.0008], ["O", "4e", 0.25, 0.25, 0], ["O", "4i", 0.0559, 0, 0.3296], ["O", "4i", 0.2806, 0, 0.6825], ["O", "4i", 0.3858, 0, 0.3172], ["O", "8j", 0.0865, 0.2584, -0.0001]], "relaxed_in": "r²SCAN+U (U = 2.3 eV on Co)", "before_relaxation": {"source": "a guess, made by putting other elements into another crystal's structure, and relaxing or resizing it with learned potentials", "space_group": "C2/m", "cell": {"a": 16.598, "b": 5.534, "c": 6.886, "beta": 113.66}, "sites": [["Sr", "4i", 0.1146, 0, 0.7116], ["Sr", "4i", 0.2105, 0, 0.2894], ["Sr", "4i", 0.452, 0, 0.7134], ["Co", "2a", 0, 0, 0], ["Ru", "4i", 0.3339, 0, 0.0005], ["O", "4e", 0.25, 0.25, 0], ["O", "4i", 0.0548, 0, 0.3267], ["O", "4i", 0.28, 0, 0.682], ["O", "4i", 0.3857, 0, 0.3177], ["O", "8j", 0.0851, 0.2546, 0.0007]]}}, "values": {"formation_energy_eV_per_atom": -2.464, "band_gap_eV": 1.11, "density_g_per_cm3": 5.62, "volume_Å3_per_atom": 13.78, "magnetic_order": "antiferromagnetic", "kind_of_order_is_decided_in_this_method": true, "net_moment_μB_per_formula_unit": 0.0, "dimensions_of_bonding": 3, "is_polar": false, "nearest_neighbours_Å": {"Ru–O": 1.88, "Co–O": 2.03, "Sr–O": 2.4}, "neighbours": {"Sr1, Sr2 and Sr3": "9 O at 2.40 to 2.88 Å", "Co": "6 O (4 at 2.03 and 2 at 2.07 Å) [CoO₆ octahedron]", "Ru": "6 O at 1.88 to 2.00 Å [RuO₆ octahedron]", "O1": "2 Ru at 1.96 Å (180° apart) and 4 Sr (2 at 2.72 and 2 at 2.74 Å)", "O2": "1 Co at 2.07 Å and 5 Sr at 2.40 to 2.78 Å", "O3 and O4": "1 Ru at 1.99 to 2.00 Å and 5 Sr at 2.47 to 2.88 Å", "O5": "1 Ru at 1.88 Å, 1 Co at 2.03 Å (Ru–O–Co 180°) and 4 Sr (1 at 2.62, 1 at 2.63 and 2 at 2.67 Å)"}, "shortest_distances_of_other_pairs_Å": {"Sr–Co": 3.22, "Sr–Ru": 3.3, "Sr–Sr": 3.62, "Co–Ru": 3.91, "Ru–Ru": 3.92}}, "notes_on_the_results": {"notes": ["Through its 9 O, Sr1 shares faces with 5 Sr, 1 Co and 3 Ru, edges with 4 Sr, and corners with 8 Sr and 1 Co. Through its 9 O, Sr2 shares faces with 5 Sr, 1 Co and 3 Ru, edges with 4 Sr, and corners with 8 Sr and 1 Ru. Through its 9 O, Sr3 shares faces with 5 Sr, 2 Co and 2 Ru, edges with 4 Sr, and corners with 8 Sr and 1 Ru. Through its 6 O, Co shares faces with 8 Sr, and corners with 2 Sr and 4 Ru. Through its 6 O, Ru shares faces with 8 Sr, and corners with 2 Sr, 2 Co and 2 Ru (Ru–O–Ru 180°).", "The relaxed crystal is itself among the listed phases, one built by analogy with a form of Sr₆ZnRu₂O₁₂.", "Occupations of the d shells' natural orbitals, out of 1 for each spin, with U = 2.3 eV on Co: Co, majority 1.00 × 3, 0.98, 0.97 and minority 0.96, 0.93, 0.17, 0.12, 0.07.", "The electrons with a U may settle in several states, and this is the lowest that a search found in this cell.", "Whether the band gap is direct is left open, since the calculated cell, of 42 atoms, is nearly 6 copies of a smaller one, whose bands it folds together.", "The crystal has moments on Ru, which has no U, and in our tests on such compounds the gap in r²SCAN+U was typically a third of HSE06's."]}, "run_times": {"relaxation_and_ground_state": ["The learned potential PET-OMat, first guess at the structure, which DFT may not use (21 atoms): 16 s on 4 vCPUs (AMD EPYC).", "r²SCAN+U single point, 4 runs (21 atoms): from 20 s (72 k-points, light settings) to 42 s (32 k-points, spin-polarised) on 4 vCPUs (AMD EPYC), summing to 1.9 min.", "r²SCAN+U single point, 19 runs (spin-polarised): from 12 s to 1.9 min (both of those: 42 atoms, 36 k-points, light settings) on 16 vCPUs, summing to 12 min.", "r²SCAN+U search for the lowest filling of the orbitals, 2 runs (9 k-points, spin-polarised, light settings): 37 s (42 atoms) and 5.3 min (21 atoms) on 4 vCPUs (AMD EPYC).", "r²SCAN+U relaxation, 5 runs: from 17 s (21 atoms, 72 k-points, 7 steps) to 44 s (21 atoms, 72 k-points, spin-polarised, 5 steps) on 16 vCPUs (AMD EPYC), summing to 2.3 min.", "r²SCAN+U single point with band energies, 3 runs (42 atoms, 80 k-points, spin-polarised): from 43 s (bands at 15 k-points) to 81 s (bands at 63 k-points) on 16 vCPUs (AMD EPYC), summing to 3.2 min.", "Together these used 5.1 vCPU-hours."]}}